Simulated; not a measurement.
{"formula": "In7GaP8", "space_group": "F-43m", "property": "surface energy and band edges", "of": {"face": "(3 1 1)", "terminations": ["2 P (out of 3 P), with P at 0.12 Å beneath it as cut", "P (out of 3 P), with In3Ga at 1.26 Å beneath it as cut"]}, "method": {"name": "r²SCAN+rVV10 on a slab", "program": "dft"}, "notes": ["The cut shares one plane's atoms unevenly between the two sides, and a face that ends in a whole plane can have very different values.", "The cut breaks 9.8 In–P (2.52 to 2.56 Å) and 0.9 Ga–P (2.41 Å) bonds per nm², for the two new faces together.", "The slab's two sides differ, so its energy and stress are their means, and any pair of numbers is in the order of the terminations.", "The slab is bare and stoichiometric. A learned potential (PET-OMat) chose its cut."], "caution": "Some of these results are doubtful; see the notes after them.", "structure": {"cell": {"a": 11.661}, "sites": [["In", "4a", 0, 0, 0], ["In", "24g", 0.0004, 0.25, 0.25], ["Ga", "4b", 0.5, 0.5, 0.5], ["P", "16e", 0.3804, 0.3804, 0.3804], ["P", "16e", 0.875, 0.875, 0.875]], "relaxed_in": "r²SCAN+rVV10", "starting_structure": "an ordered model of a disordered alloy, made by putting other elements into a structure from the Materials Project or the Crystallography Open Database and relaxing it with the learned potential PET-OMat", "slab": {"atoms": 80, "thickness_A": 17.6, "surface_cell": {"a": 8.25, "b": 14.28, "gamma": 106.8}}}, "values": {"mean_surface_energy_J_per_m2": null, "ionisation_energy_eV": null, "electron_affinity_eV": null}, "ground_state": {"method": "r²SCAN+rVV10", "program": "dft", "energy_above_hull_meV_per_atom": 14, "magnetic_order": "none"}, "notes_on_the_results": {"notes": ["As cut, the slab has an electric field inside, from a polar cut or from charge that passes between its sides, and it wasn't relaxed. Another termination of this face needn't have one. Such a field tilts a slab's levels, and makes its energy depend on its thickness. So its figures are unreliable, and none is given as a value.", "The remaining notes are on the crystal's structure and ground state.", "At its size, the gap in r²SCAN+rVV10 is typically 20 to 40% too narrow, by our tests, and can be under half the real one."], "on_the_method": {"known_error": "None applies, since it gives no value."}}, "run_times": {"this_property": ["The learned potential PET-OMat, first guess at the structure, which DFT may not use (16 atoms): 8 s on 4 vCPUs (AMD EPYC).", "The learned potential PET-OMat, screening and relaxations of candidate slabs, 4 runs (at most 128 atoms): from 58 s (1 face) to 3.7 min (7 faces) on 16 vCPUs, summing to 8.2 min.", "r²SCAN+rVV10 single point, 17 runs: from 11 s (32 atoms, 9 k-points, cell with vacuum) to 4.0 min (96 atoms, 28 k-points, cell with vacuum) on 16 vCPUs (AMD EPYC), summing to 22 min.", "r²SCAN+rVV10 single point, 7 runs: from 16 s (16 atoms, 36 k-points) to 44 s (32 atoms, 24 k-points) on 4 vCPUs (AMD EPYC), summing to 3.1 min.", "r²SCAN+rVV10 relaxation in a fixed cell, 4 runs (4 k-points, cell with vacuum): from 18 s (48 atoms, 4 steps) to 49 s (80 atoms, 4 steps) on 16 vCPUs (AMD EPYC), summing to 1.9 min.", "r²SCAN+rVV10 single point with band energies, 2 runs (cell with vacuum): 30 s (48 atoms, 9 k-points, bands at 11 k-points) and 98 s (80 atoms, 6 k-points, bands at 14 k-points) on 16 vCPUs (AMD EPYC).", "r²SCAN+rVV10 single point with band energies, 2 runs (16 atoms, bands at 1 k-point): 8 s (16 k-points) and 14 s (4×4×4 k-mesh) on 4 vCPUs (AMD EPYC).", "HSE06 single point (16 atoms, 4×4×4 k-mesh): 25 s on 16 vCPUs (AMD EPYC).", "HSE06 single point, 2 runs (4 k-points, cell with vacuum): 6.5 min (32 atoms) and 24 min (48 atoms) on 16 vCPUs (AMD EPYC).", "Together these used 18 vCPU-hours.", "These runs were for 6 cuts of its faces together."]}}